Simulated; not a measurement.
{"formula": "Sm2Ta2O7Cl2", "space_group": "C2/m", "property": "dielectric response", "method": {"name": "r²SCAN perturbation theory, at 0 K", "program": "our DFT code", "known_error": "In our tests against measurements, in r²SCAN, electronic permittivities under 5, in transition metals' compounds, were typically 10% off (4 crystals), and static ones from 20 to 40 were 16% off (20, mostly measured at room temperature); in oxides with 4f in the core, three electronic ones were within 7% and four static ones under 30 were 1 to 22% off."}, "notes": ["The indices and the reflectance, at normal incidence, hold well below the gap and above the vibrations, and the polarisability is by Clausius and Mossotti's relation. A single permittivity is a mean over directions, and the single index and the reflectance follow from the mean electronic permittivity. The principal indices are listed lowest first, and the birefringence is their spread.", "Tensors have x along a and y in the plane of a and b, and a Born tensor is that of the atom at its site's listed position, with a row for each direction of the field. An element's sites are numbered in the structure's order.", "The listed frequencies are harmonic, at Γ and transverse, with each degenerate set given once. Stability away from Γ wasn't calculated.", "The values leave out spin–orbit coupling.", "The remaining notes are on the crystal's structure and ground state.", "Sm is calculated as trivalent, with its 4f electrons held in the core, so their moment and levels are left out. Its PAW file is pslibrary's, regenerated with an added f projector that was set by agreement with VASP.", "Sm's empty 4f level may really lie below the conduction band, and narrow the gap.", "The gap in r²SCAN is usually too narrow, unless a real 4f level lies inside it.", "The ground state's values with spin–orbit coupling are our DFT code's without it, plus the changes that VASP finds in r²SCAN, since our DFT code can't add it with our PAW files that hold 4f electrons in the core."], "values": {"static_permittivity": 22.5, "electronic_permittivity": 4.51, "ionic_permittivity": 18.0, "refractive_index": 2.12, "principal_refractive_indices": [2.086, 2.127, 2.16], "birefringence": 0.074, "reflectance_below_the_gap": 0.13, "electronic_polarisability_Å3_per_formula_unit": 24.2, "static_permittivity_tensor": [[16.4, 0, -3.4], [0, 35.0, 0], [-3.4, 0, 16.0]], "electronic_permittivity_tensor": [[4.4, 0, -0.08], [0, 4.67, 0], [-0.08, 0, 4.47]], "born_charges_e": [{"site": "Sm", "mean": 4.0, "tensor": [[4.12, 0, 0.05], [0, 3.97, 0], [0.09, 0, 3.93]]}, {"site": "Ta", "mean": 7.01, "tensor": [[6.38, 0, -0.61], [0, 7.96, 0], [-0.49, 0, 6.68]]}, {"site": "O1", "mean": -2.99, "tensor": [[-1.21, 0, 1.05], [0, -1.21, 0], [0.92, 0, -6.55]]}, {"site": "O2", "mean": -2.6, "tensor": [[-3.71, 0, 0.68], [0, -1.95, 0], [0.63, 0, -2.14]]}, {"site": "O3", "mean": -2.67, "tensor": [[-3.82, 0, -0.38], [0, -2.24, 0], [-0.38, 0, -1.94]]}, {"site": "O4", "mean": -3.03, "tensor": [[-1.47, 0, -0.18], [0, -5.93, 0], [-0.27, 0, -1.69]]}, {"site": "Cl", "mean": -1.22, "tensor": [[-0.89, 0, -0.08], [0, -1.2, 0], [-0.04, 0, -1.57]]}], "infrared_active_frequencies_cm-1": [98, 100, 162, 165, 183, 206, 220, 226, 252, 286, 340, 341, 383, 415, 498, 594, 643, 863], "permittivity_that_each_adds": [0.19, 1.59, 0.13, 2.15, 1.65, 1.66, 5.1, 1.24, 0.17, 0.65, 0.27, 0.08, 0.51, 0.73, 0.89, 0.54, 0.28, 0.11], "other_optical_frequencies_cm-1": [68, 113, 115, 128, 183, 200, 207, 227, 240, 290, 308, 323, 363, 379, 471, 577, 640, 694], "highest_polar_longitudinal_frequency_cm-1": 916}, "structure": {"cell": {"a": 15.309, "b": 3.902, "c": 6.87, "beta": 113.84}, "sites": [["Sm", "4i", 0.3071, 0, 0.3369], ["Ta", "4i", 0.0348, 0, 0.2994], ["O", "2a", 0, 0, 0], ["O", "4i", 0.0819, 0, 0.6547], ["O", "4i", 0.1761, 0, 0.4333], ["O", "4i", 0.4532, 0, 0.6592], ["Cl", "4i", 0.3211, 0, 0.9342]], "relaxed_in": "r²SCAN", "starting_structure": "a calculated one from the Materials Project"}, "ground_state": {"method": "r²SCAN", "program": "our DFT code", "energy_above_hull_meV_per_atom": 0, "magnetic_order_without_4f_moments": "none"}, "notes_on_the_results": {"notes": ["Of the 18.0 that the ions add to the mean permittivity, 5.10 comes from the vibration at 220 cm⁻¹ (kinetic energy 82% O and 11% Cl), 2.15 from that at 165 cm⁻¹ (70% Cl and 24% Sm) and 1.66 from that at 206 cm⁻¹ (58% Cl, 28% Sm and 13% O). The lowest vibration that adds 0.1 or more is at 98 cm⁻¹ (47% Ta and 45% Sm), and adds 0.19. The polar vibrations' mean frequency, weighted by what each adds and taken over inverse squares, is 188 cm⁻¹.", "The lowest optical vibration's kinetic energy is 89% Ta, and the highest one's 99% O.", "The structure's symmetry forbids piezoelectricity."]}, "run_times": {"this_property": ["Our DFT code, r²SCAN DFPT Γ-point phonons, permittivity and Born charges with their ground state (13 atoms, 48 k-points, 96-point k-mesh for the field's response in a reduced basis, 720-point k-mesh for the sum of the electric susceptibility): 3.2 min on 16 vCPUs (AMD EPYC)."]}}